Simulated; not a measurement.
{"formula": "CaZr2F11", "space_group": "Ibam", "property": "relaxed structure and formation energy", "method": {"name": "r²SCAN", "program": "dft", "known_error": "On oxides and halides in our tests, it missed measured formation enthalpies by 0.07 eV per atom and volumes by 1% on average. Its competing phases and elements may have used any of our builds. Put on one zero, their energies agreed within 0.13 meV per atom in nine of ten, but about one magnetic run in fifty ended in another state."}, "notes": ["A learned potential took the relaxation's first steps, and DFT finished it. No distortion of lower symmetry was looked for, except any that an order of spins or orbitals brings, so the crystal may be unstable against one.", "The hull is built from a list of measured and predicted phases of these elements, in the same method. Most of those were relaxed by a learned potential and then loosely by DFT, which in a few left the potential's cell as it was.", "In our tests the cohesive energies of 22 transition metals missed by 0.4 eV per atom on average, and a compound carries its elements' errors in proportion.", "The states at the Fermi level are averaged over about 0.1 eV.", "A label such as F1 counts that element's sites, in the structure's order.", "The formation energy is relative to fcc Ca, ω-Zr (lower in r²SCAN than its usual form) and F₂ molecules.", "Our list of phases has no other structure of this formula, so none was compared.", "r²SCAN can give a metal moments that are too large, or that the real one lacks, and can choose the wrong order."], "caution": "Some of these results are doubtful; see the notes after them.", "values": {"formation_energy_eV_per_atom": -3.721, "energy_above_hull_meV_per_atom": 98, "cohesive_energy_eV_per_atom": 5.37, "band_gap_eV": 0.0, "states_at_fermi_level_per_eV_per_atom": 0.72, "unenhanced_sommerfeld_coefficient_mJ_per_K2_per_mol_of_atoms": 1.7, "density_g_per_cm3": 3.39, "volume_Å3_per_atom": 15.09, "magnetic_order": "ferromagnetic", "kind_of_order_is_decided_in_this_method": false, "net_moment_μB_per_formula_unit": 1.0, "dimensions_of_bonding": 3, "is_polar": false, "nearest_neighbours_Å": {"Zr–F": 2.01, "Ca–F": 2.35}, "neighbours": {"Ca": "8 F (4 at 2.35 and 4 at 2.36 Å) [CaF₈ square antiprism]", "Zr": "7 F at 2.01 to 2.12 Å", "F1": "2 Zr at 2.11 Å (180° apart)", "F2": "2 Zr at 2.10 and 2.12 Å (161° apart)", "F3": "1 Zr at 2.03 Å and 1 Ca at 2.35 Å", "F4": "1 Zr at 2.01 Å and 1 Ca at 2.36 Å"}, "lowest_mixture_of_other_formulas": [{"formula": "CaZrF6", "space_group": "P2_1/m", "share_of_atoms": 0.571, "formation_energy_eV_per_atom": -4.149, "structure_is_from": "our own calculations"}, {"formula": "ZrF4", "space_group": "P2_1/c", "share_of_atoms": 0.357, "formation_energy_eV_per_atom": -4.045, "structure_is_from": "the Materials Project"}, {"formula": "F2", "space_group": "C2/c", "share_of_atoms": 0.071, "formation_energy_eV_per_atom": -0.048, "structure_is_from": "the Materials Project"}], "energy_above_that_mixture_meV_per_atom": 98}, "structure": {"cell": {"a": 7.83, "b": 10.101, "c": 10.684}, "sites": [["Ca", "4a", 0, 0, 0.25], ["Zr", "8j", 0.137, 0.3197, 0], ["F", "4d", 0.5, 0, 0], ["F", "8j", 0.1268, 0.7172, 0], ["F", "16k", 0.1036, 0.182, 0.1365], ["F", "16k", 0.2347, 0.0788, 0.3676]], "relaxed_in": "r²SCAN", "before_relaxation": {"source": "a calculated one from the Alexandria database", "space_group": "Ibam", "cell": {"a": 7.949, "b": 10.203, "c": 10.879}, "sites": [["Ca", "4a", 0, 0, 0.25], ["Zr", "8j", 0.1372, 0.3192, 0], ["F", "4d", 0.5, 0, 0], ["F", "8j", 0.1256, 0.7177, 0], ["F", "16k", 0.1051, 0.1813, 0.1361], ["F", "16k", 0.2353, 0.0788, 0.3677]]}}, "notes_on_the_results": {"notes": ["Through its 8 F, Ca shares corners with 8 Zr. Through its 7 F, Zr shares corners with 4 Ca and 3 Zr.", "The magnetic order is undecided, since a rougher run with opposed spins, which are slight within the atomic spheres, ended near or below parallel spins and wasn't followed up.", "Its Fermi level lies about 0.1 eV below a gap of about 6.6 eV, with 2 holes between them for every 28 atoms. The crystal's carriers and moments are those of holes in its anions' p bands. A functional without exact exchange spreads such holes too far, and so can a hybrid on the same symmetric structure. A real crystal would probably trap them, on single anions or in bonds between two, and not be a magnetic metal."]}, "run_times": {"relaxation_and_ground_state": ["The learned potential PET-MAD, first guess at the structure, which DFT may not use (28 atoms): 11 s on 4 vCPUs (Intel Xeon).", "r²SCAN single point, 2 runs (28 atoms): 20 s (75 k-points, light settings) and 23 s (3×3×3 k-mesh, spin-polarised) on 4 vCPUs (AMD EPYC).", "r²SCAN single point, 9 runs: from 11 s (28 atoms, 75 k-points, spin-polarised, light settings) to 32 s (28 atoms, 256 k-points, spin-polarised) on 16 vCPUs (AMD EPYC), summing to 3.0 min.", "r²SCAN relaxation, 2 runs (28 atoms, 96 k-points): 16 s (5 steps) and 38 s (spin-polarised, 6 steps) on 16 vCPUs (AMD EPYC).", "r²SCAN single point with band energies, 2 runs (28 atoms, 256 k-points, spin-polarised): 40 s (bands at 26 k-points) and 60 s (bands at 123 k-points) on 16 vCPUs (AMD EPYC).", "Together these used 92 vCPU-minutes."]}}